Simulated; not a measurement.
{"title": "The residual resistivity of Ir (fcc) with Cu on sites of Ir, 12.0 for each 100 of all its sites", "composition, at.%": {"Ir": 88.0, "Cu": 12.0}, "the perfect crystal": "Ir (fcc), Fm-3m (225)", "series": ["The residual resistivity of Ir (fcc) with Cu on sites of Ir", "The residual resistivity of Ir (fcc) with defects, about 12 for each 100 of all the crystal's sites", "The residual resistivity of metals with Cu on sites of the host, about 12 for each 100 of all the crystal's sites"], "method": "The Kubo–Greenwood formula, summed by our own script on the levels and velocities of plane-wave PAW DFT in VASP 6.6.1, in r²SCAN, PBEsol and LDA, all on structures that PBEsol relaxed at 400 eV on 2×2×2 k-points. Each method has one self-consistent run on each cell, on 8 other inequivalent k-points, at 400 eV, with a Gaussian smearing of 0.1 eV and the PBE PAW datasets Cu and Ir. The runs have no spin, and no moments were tried. A periodic cell conducts perfectly by itself, so each one's conductivity, as a mean over directions, was summed with an added scattering rate η of 0.1 to 0.5 eV (a Lorentzian's half width), and fitted to 1/(ρ + aη) + cη. The result is the cells' mean ρ, and the extrapolation is our own. The atoms are at rest, so it leaves out phonons, as well as grain boundaries, surfaces, spin–orbit coupling and localisation beyond the cell.", "structures found by": "Three supercells of different shapes each had 208 Ir sites. In each, 25 random Ir atoms were replaced by Cu. Each cell was shaken and relaxed on the learned potential PET-MAD, and PBEsol then relaxed its atoms and its cell. The disorder is frozen in, and wasn't annealed. We didn't calculate whether the crystal would hold so much, or would hold it in this form, so a real film may instead have other defects, clusters or a second phase.", "our tests": "We compared about 680 of our results with about 3 defects for each 100 sites, in PBEsol, with the dilute limit by another method and program, which they needn't match exactly. In hosts with ample carriers, about 530 defects with no spin gave a median of 0.99 times that limit, with four fifths between 0.78 and 1.22 times, and all between 0.3 and 2.5. Another 70 weak scatterers, whose limit is under 5 µΩ·cm, gave 0.8 to 2.3 times, and 34 that were run with spin 0.2 to 1.9. In semimetals and other hosts with few carriers, 46 gave 0.1 to 3.3 times. That leaves out the cases that we call unresolved and ten whose guests lay in another place, and no larger amount was compared. The functionals share these errors, so their spread is no bound on them.", "lab check": "This method narrowly passed its lab check on crystals. r²SCAN (or PBEsol, for three with moments) was off by a factor of 1.32 on average, where our limit for passing is 1.35, against the measured residual resistivities of 21 crystals with 2 to 26% of vacancies or solutes. It gave 0.6 to 1.3 times the measured value, but 3.5 times for one nitride whose perfect crystal is unstable. It put in the right order all ten pairs that differ only in amount, and whose measured values differ by over 20%. None had interstitials or exchanged atoms, and none was of NiAl, TiN, Ru, Mo, Rh or Ir.", "results": {"r²SCAN": {"the residual resistivity, in µΩ·cm": 40.8, "the same from each cell alone, µΩ·cm": [41.1, 41.3, 40.1], "the same from η of 0.2 to 0.6 eV, µΩ·cm": 41.1, "the same for the perfect crystal, which should give zero, µΩ·cm": 0.1, "states at the Fermi level, per eV and atom": 0.89, "the perfect crystal's states there": 0.81}, "PBEsol": {"the residual resistivity, in µΩ·cm": 39.6, "the same from each cell alone, µΩ·cm": [39.4, 41.1, 38.3], "the same from η of 0.2 to 0.6 eV, µΩ·cm": 39.9, "the same for the perfect crystal, which should give zero, µΩ·cm": 0.1, "states at the Fermi level, per eV and atom": 0.95, "the perfect crystal's states there": 0.84}, "LDA": {"the residual resistivity, in µΩ·cm": 39.3, "the same from each cell alone, µΩ·cm": [39.2, 40.5, 38.1], "the same from η of 0.2 to 0.6 eV, µΩ·cm": 39.6, "the same for the perfect crystal, which should give zero, µΩ·cm": 0.1, "states at the Fermi level, per eV and atom": 0.95, "the perfect crystal's states there": 0.84}}, "the methods' range, as % of their mean": 4, "the resistivity over the number of defects for each 100 of all the sites, µΩ·cm": {"r²SCAN": 3.4, "PBEsol": 3.3, "LDA": 3.3}, "each element's rough share of the states at the Fermi level within the atoms' spheres, in r²SCAN, %": {"Ir": 93, "Cu": 7}, "the relaxed cells, in PBEsol": {"density, g/cm³": 21.2, "the perfect crystal's density, g/cm³": 22.6, "swelling over the perfect crystal with as many sites, % by volume (unsure by 0.5 points or more)": -1.7, "the largest principal strain of any cell against the perfect crystal, at equal volumes, % (unsure by up to 2 points)": 0.1, "rms move of the atoms from their sites, Å": 0.02, "shortest and typical distance from an atom of the first element to the nearest of the second, Å": {"Cu–Cu": [2.59, 2.65], "Cu–Ir": [2.65, 2.67], "Ir–Ir": [2.61, 2.68]}}, "the first cell": {"vectors, Å": [[3.809, -9.529, 9.529], [3.808, -7.629, -11.44], [13.343, 5.725, 0.003]], "atoms, Å": [["Cu", 15.26, -13.32, -1.88], ["Cu", 19.05, -9.53, -1.89], ["Cu", 15.24, -11.48, -0.02], ["Cu", 7.59, -5.69, -9.53], ["Cu", 5.73, -9.52, -7.59], ["Cu", 11.43, -3.8, -7.66], ["Cu", 5.71, -11.4, -5.75], ["Cu", 15.25, -5.72, -1.91], ["Cu", 9.56, -13.36, 0.01], ["Cu", 5.71, -7.64, -5.71], ["Cu", 7.62, -9.54, -1.9], ["Cu", 13.34, -9.53, 3.82], ["Cu", 5.71, -5.72, -3.82], ["Cu", 9.5, -3.76, -1.89], ["Cu", 17.13, -3.81, 5.72], ["Cu", 19.05, -7.62, 3.8], ["Cu", 5.75, -3.81, -1.94], ["Cu", 7.63, -1.92, -1.87], ["Cu", 9.5, -0.06, -1.89], ["Cu", 3.82, -7.63, 0.0], ["Cu", 9.5, -1.91, -0.05], ["Cu", 9.53, -7.6, 5.7], ["Cu", 11.43, -5.71, 5.73], ["Cu", 13.33, -3.83, 5.71], ["Cu", 11.43, 3.83, 0.0], ["Ir", 17.16, -3.8, -9.53], ["Ir", 17.16, -5.72, -7.63], ["Ir", 17.18, -7.62, -5.7], ["Ir", 15.26, -11.44, -3.79], ["Ir", 17.17, -9.55, -3.82], ["Ir", 19.07, -7.63, -3.81], ["Ir", 17.17, -11.43, -1.9], ["Ir", 11.43, -5.7, -9.54], ["Ir", 13.37, -3.8, -9.55], ["Ir", 15.26, -1.89, -9.51], ["Ir", 9.52, -9.52, -7.63], ["Ir", 11.43, -7.6, -7.64], ["Ir", 13.33, -5.71, -7.64], ["Ir", 15.24, -3.8, -7.63], ["Ir", 9.52, -11.45, -5.71], ["Ir", 11.44, -9.53, -5.73], ["Ir", 13.35, -7.62, -5.72], ["Ir", 15.27, -5.72, -5.71], ["Ir", 17.14, -3.8, -5.72], ["Ir", 9.54, -13.35, -3.79], ["Ir", 11.45, -11.45, -3.81], ["Ir", 13.34, -9.54, -3.81], ["Ir", 15.25, -7.63, -3.81], ["Ir", 17.15, -5.7, -3.82], ["Ir", 9.52, -15.26, -1.92], ["Ir", 11.44, -13.36, -1.91], ["Ir", 13.34, -11.45, -1.91], ["Ir", 15.27, -9.53, -1.92], ["Ir", 17.16, -7.63, -1.91], ["Ir", 17.15, -9.53, 0.01], ["Ir", 19.06, -7.62, 0.0], ["Ir", 5.71, -7.62, -9.51], ["Ir", 9.48, -3.82, -9.52], ["Ir", 7.63, -7.6, -7.63], ["Ir", 9.53, -5.7, -7.62], ["Ir", 13.31, -1.92, -7.64], ["Ir", 15.24, -0.02, -7.62], ["Ir", 7.64, -9.55, -5.74], ["Ir", 9.5, -7.64, -5.7], ["Ir", 11.43, -5.73, -5.71], ["Ir", 13.32, -3.81, -5.73], ["Ir", 15.25, -1.89, -5.71], ["Ir", 7.6, -11.42, -3.82], ["Ir", 9.51, -9.54, -3.81], ["Ir", 11.44, -7.62, -3.82], ["Ir", 13.34, -5.71, -3.81], ["Ir", 15.24, -3.81, -3.81], ["Ir", 7.62, -13.35, -1.91], ["Ir", 9.51, -11.44, -1.91], ["Ir", 11.41, -9.53, -1.92], ["Ir", 13.35, -7.63, -1.9], ["Ir", 17.15, -3.8, -1.91], ["Ir", 7.64, -15.24, -0.01], ["Ir", 11.44, -11.44, 0.0], ["Ir", 13.33, -9.55, 0.01], ["Ir", 15.23, -7.65, 0.01], ["Ir", 17.14, -5.72, -0.01], ["Ir", 13.35, -11.43, 1.92], ["Ir", 15.25, -9.55, 1.89], ["Ir", 17.16, -7.63, 1.9], ["Ir", 3.82, -7.63, -7.63], ["Ir", 5.71, -5.75, -7.6], ["Ir", 7.63, -3.82, -7.61], ["Ir", 7.62, -5.73, -5.72], ["Ir", 9.52, -3.79, -5.7], ["Ir", 11.42, -1.89, -5.72], ["Ir", 13.33, 0.0, -5.71], ["Ir", 5.73, -9.53, -3.82], ["Ir", 7.6, -7.64, -3.82], ["Ir", 9.51, -5.71, -3.8], ["Ir", 11.41, -3.8, -3.81], ["Ir", 13.32, -1.9, -3.81], ["Ir", 15.25, 0.02, -3.83], ["Ir", 5.7, -11.44, -1.93], ["Ir", 9.51, -7.61, -1.92], ["Ir", 11.43, -5.72, -1.91], ["Ir", 13.32, -3.81, -1.91], ["Ir", 15.25, -1.89, -1.91], ["Ir", 7.62, -11.46, -0.02], ["Ir", 9.52, -9.55, 0.01], ["Ir", 11.43, -7.63, 0.0], ["Ir", 13.34, -5.72, 0.0], ["Ir", 15.25, -3.8, -0.01], ["Ir", 7.63, -13.35, 1.9], ["Ir", 9.52, -11.45, 1.9], ["Ir", 11.44, -9.54, 1.91], ["Ir", 13.34, -7.63, 1.93], ["Ir", 15.24, -5.72, 1.9], ["Ir", 17.14, -3.81, 1.91], ["Ir", 15.24, -7.62, 3.82], ["Ir", 17.14, -5.71, 3.82], ["Ir", 3.81, -5.7, -5.72], ["Ir", 5.71, -3.81, -5.72], ["Ir", 7.63, -1.89, -5.7], ["Ir", 3.81, -7.63, -3.82], ["Ir", 7.63, -3.82, -3.81], ["Ir", 9.5, -1.89, -3.8], ["Ir", 11.41, 0.01, -3.81], ["Ir", 13.35, 1.94, -3.81], ["Ir", 5.72, -7.62, -1.92], ["Ir", 7.62, -5.71, -1.92], ["Ir", 11.44, -1.91, -1.91], ["Ir", 13.32, 0.01, -1.91], ["Ir", 5.71, -9.54, -0.01], ["Ir", 7.61, -7.63, -0.01], ["Ir", 9.53, -5.71, 0.0], ["Ir", 11.44, -3.8, 0.01], ["Ir", 13.33, -1.9, 0.0], ["Ir", 15.24, 0.02, 0.0], ["Ir", 5.72, -11.44, 1.9], ["Ir", 7.62, -9.54, 1.91], ["Ir", 9.53, -7.63, 1.92], ["Ir", 11.42, -5.73, 1.91], ["Ir", 13.33, -3.81, 1.92], ["Ir", 15.25, -1.9, 1.91], ["Ir", 7.6, -11.46, 3.82], ["Ir", 9.52, -9.54, 3.82], ["Ir", 11.43, -7.65, 3.84], ["Ir", 13.33, -5.72, 3.81], ["Ir", 15.25, -3.81, 3.8], ["Ir", 13.31, -7.59, 5.74], ["Ir", 15.22, -5.72, 5.73], ["Ir", 3.8, -3.82, -3.8], ["Ir", 5.72, -1.92, -3.82], ["Ir", 7.62, 0.02, -3.78], ["Ir", 3.84, -5.73, -1.9], ["Ir", 11.42, 1.91, -1.91], ["Ir", 13.31, 3.83, -1.9], ["Ir", 5.72, -5.73, -0.04], ["Ir", 7.61, -3.82, 0.01], ["Ir", 11.42, 0.01, 0.0], ["Ir", 13.33, 1.91, 0.0], ["Ir", 5.72, -7.62, 1.9], ["Ir", 7.62, -5.72, 1.89], ["Ir", 9.52, -3.79, 1.89], ["Ir", 11.43, -1.9, 1.91], ["Ir", 13.34, 0.02, 1.9], ["Ir", 5.71, -9.55, 3.8], ["Ir", 7.61, -7.62, 3.81], ["Ir", 9.54, -5.71, 3.8], ["Ir", 11.43, -3.81, 3.81], ["Ir", 13.35, -1.9, 3.81], ["Ir", 15.25, 0.01, 3.8], ["Ir", 5.71, -11.43, 5.72], ["Ir", 7.61, -9.53, 5.72], ["Ir", 15.25, -1.88, 5.73], ["Ir", 11.43, -7.63, 7.62], ["Ir", 13.34, -5.7, 7.62], ["Ir", 15.23, -3.8, 7.63], ["Ir", 1.93, -3.83, -1.92], ["Ir", 3.83, -1.9, -1.9], ["Ir", 5.74, -0.01, -1.93], ["Ir", 3.82, -3.82, 0.0], ["Ir", 5.74, -1.89, 0.0], ["Ir", 7.62, 0.04, 0.0], ["Ir", 9.53, 1.9, -0.03], ["Ir", 3.82, -5.73, 1.89], ["Ir", 5.73, -3.8, 1.88], ["Ir", 7.63, -1.88, 1.88], ["Ir", 9.53, 0.02, 1.89], ["Ir", 11.43, 1.93, 1.89], ["Ir", 3.81, -7.62, 3.81], ["Ir", 5.73, -5.72, 3.81], ["Ir", 7.64, -3.82, 3.8], ["Ir", 9.54, -1.9, 3.81], ["Ir", 11.44, 0.02, 3.81], ["Ir", 5.71, -7.62, 5.72], ["Ir", 7.64, -5.72, 5.73], ["Ir", 9.55, -3.82, 5.72], ["Ir", 11.46, -1.91, 5.72], ["Ir", 5.71, -9.54, 7.62], ["Ir", 7.64, -7.64, 7.62], ["Ir", 9.55, -5.73, 7.64], ["Ir", 1.9, -1.9, 0.01], ["Ir", 3.83, 0.01, 0.0], ["Ir", 5.73, 1.93, 0.02], ["Ir", 1.91, -3.8, 1.91], ["Ir", 3.81, -1.89, 1.91], ["Ir", 5.7, 0.02, 1.9], ["Ir", 3.82, -3.82, 3.79], ["Ir", 3.81, -5.72, 5.72], ["Ir", 3.8, -7.64, 7.63], ["Ir", 17.14, -3.8, 9.52]]}, "run_times": ["relaxations with the learned potential PET-MAD, and not DFT, 4 runs (208 atoms): 20 to 40 s each on 4 vCPUs (AMD EPYC, Intel Xeon).", "PBEsol relaxation, in VASP, 4 runs (208 atoms): 1,807 to 6,603 s each on 32 vCPUs (AMD EPYC, Intel Xeon).", "r²SCAN single point with optical matrix elements, in VASP, 6 runs (208 atoms): 3,081 to 10,511 s each on 32 vCPUs (AMD EPYC, Intel Xeon).", "PBEsol single point with optical matrix elements, in VASP, 6 runs (208 atoms): 2,370 to 7,735 s each on 32 vCPUs (AMD EPYC, Intel Xeon).", "LDA single point with optical matrix elements, in VASP, 6 runs (208 atoms): 1,721 to 8,802 s each on 32 vCPUs (AMD EPYC, Intel Xeon)."]}